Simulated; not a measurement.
{"formula": "BaAu2O4", "space_group": "I4_1/a", "property": "point defect", "of": {"defect": "O vacancy"}, "method": {"name": "DD-RSH-CAM supercell at one k-point, with the atoms held where r²SCAN left them after a search in PBEsol, and corrected for its size", "program": "VASP 6.6.1, with our DFT code for the band gap and the permittivities, and pydefect 0.10.1 for the correction", "known_error": "Seven anion vacancies' levels were 0.2 eV from measured ones on average."}, "notes": ["Charges from +2 to −2 were calculated, in a supercell of 70 atoms whose images lie 10.3 Å apart. There, at one mean-value k-point, away from Γ, VASP relaxed twelve defect structures with PBEsol, and then, with r²SCAN, the best at each charge that the defect held. A relaxation stops, often at its first step in the second functional, once it is predicted to gain under 4 meV more in the first or 8 meV in the second, and that gain is counted. One that runs out of steps may have up to 50 meV left. The size correction (after Kumagai and Oba) uses a static permittivity of 9.5 to 11.4 by axis.", "The remaining notes are on the crystal's structure and ground state.", "In our tests on compounds of Rh, Ir, Pd, Pt or Au with oxygen or a halogen, the gap in r²SCAN was typically 30 to 50% narrower than HSE06's, which may itself be too wide."], "caution": "Some of these results are doubtful; see the notes after them.", "structure": {"origin_choice": 2, "cell": {"a": 6.472, "c": 10.27}, "sites": [["Ba", "4a", 0, 0.25, 0.125], ["Au", "8d", 0, 0, 0.5], ["O", "16f", 0.1491, 0.0153, 0.3291]], "relaxed_in": "r²SCAN", "starting_structure": "a measured one from the Crystallography Open Database"}, "values": {"host_band_gap_eV": 4.07, "stable_charges": [0, -1, -2], "transition_levels": [{"charges": "0/-1", "above_valence_band_eV": 2.62, "below_conduction_band_eV": 1.45}, {"charges": "-1/-2", "above_valence_band_eV": 3.36, "below_conduction_band_eV": 0.71}]}, "ground_state": {"method": "r²SCAN", "program": "our DFT code", "energy_above_hull_meV_per_atom": 0, "magnetic_order": "none"}, "notes_on_the_results": {"notes": ["VASP then ran DD-RSH-CAM on three of the defect's structures and on the perfect cell, with the atoms held. Those are the states that were stable in r²SCAN or might become so, and the hybrid hasn't tested any other charge. The valence-band top is the perfect cell's highest level, moved by r²SCAN's step from its k-point to the true top, and the gap of 4.1 eV is DD-RSH-CAM's by our DFT code. These values leave out spin–orbit coupling, which narrows the ground state's gap by 0.09 eV. DD-RSH-CAM's share of exact exchange falls from 100% at short range to 17% at long range, which is the inverse of the crystal's electronic permittivity, and is half way between at 0.4 Å. Where a band edge is made of d levels whose shell isn't full, DD-RSH-CAM's gap can be far too wide: by 1 to 3 eV in the monoxides from MnO to NiO (Liu et al., 2020, J. Phys.: Condens. Matter 32, 015502). In our tests it is 0.7 eV too wide in TiO₂, whose shell is empty, and in LiCoO₂, whose cobalt has no moment, it is 6.5 eV where HSE06 gives 4.2.", "As the Fermi level rises through the gap, the defect's charge goes from 0 to −1, then −2. (0/−1) lies 2.62 eV above the valence-band top and 1.45 eV below the conduction-band bottom. (−1/−2) lies 3.36 eV above the valence-band top and 0.71 eV below the conduction-band bottom. No positive state was found to be stable in the gap.", "Counting from the valence-band top, the study from r²SCAN's energies, in HSE06's gap of 3.1 eV, has (0/−1) at 2.24 eV; (−1/−2) at 2.85 eV. That puts (0/−1) 0.86 eV and (−1/−2) 0.25 eV below HSE06's conduction-band bottom.", "At a charge of 0, its 2 nearest Au (at first 2.01 Å away) move about 0.25 Å inwards. At a charge of −1, with one unpaired electron and 82% of the atoms' spin on two Au and two O, its 2 nearest Au (at first 2.01 Å away) move about 0.25 Å inwards. At a charge of −2, its 2 nearest Au (at first 2.01 Å away) move about 0.25 Å inwards.", "In the study in r²SCAN, the last electron at a charge of −2 is bound hardly more deeply, if at all, than one that traps itself in the perfect crystal, which gains perhaps 0.21 eV with its self-interaction avoided. So it may belong or pass to the host, and that charge may not be stable."]}, "run_times": {"this_property": ["Our DFT code, r²SCAN DFPT permittivity and Born charges with their ground state (14 atoms, 75 k-points, further k-points of its own for the field's response): 25 s on 4 vCPUs (Intel Xeon 6975P-C).", "Our DFT code, RPA@r²SCAN dielectric matrix at one q-point with its ground state (14 atoms, 4 k-points, 897 empty bands, 150 eV screening cutoff): 21 s on 16 vCPUs (Intel Xeon).", "Our DFT code, DD-RSH-CAM single point (14 atoms, 4×4×4 k-mesh): 48 s on 16 vCPUs (Intel Xeon).", "Our DFT code, DD-RSH-CAM's screened stand-in single point with band energies, 2 runs (14 atoms, 4×4×4 k-mesh): 68 s (bands at 1 k-point) and 1.8 min (bands at 2 k-points) on 16 vCPUs (Intel Xeon).", "Our DFT code, r²SCAN single point (14 atoms, 4×4×4 k-mesh): 10 s on 4 vCPUs (AMD EPYC).", "Our DFT code, HSE06 single point with band energies (14 atoms, 4×4×4 k-mesh, bands at 2 k-points): 59 s on 16 vCPUs (AMD EPYC).", "Our DFT code, r²SCAN single point with band energies (14 atoms, 5×5×5 k-mesh, bands at 4 k-points): 13 s on 4 vCPUs (AMD EPYC).", "Our DFT code, r²SCAN DFPT Γ-point phonons, permittivity and Born charges with their ground state (14 atoms, 75 k-points, further k-points of its own for the field's response): 1.7 min on 4 vCPUs (Intel Xeon Platinum 8375C).", "pydefect, finite-size charge corrections, 13 runs: 2 to 3 s each on 4 vCPUs, summing to 28 s.", "Its runs, timed or not, include those on the perfect crystal, and the semilocal search for the defect's structures."]}}